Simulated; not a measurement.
{"formula": "Mg2FePtO6", "space_group": "R3", "property": "magnetocrystalline anisotropy and orbital moments", "method": {"name": "r²SCAN with spin–orbit coupling, by second variation with a local stand-in for r²SCAN's exchange–correlation kernel in the spins' response", "program": "dft", "known_error": "On 20 ferromagnetic metals in our tests, given their measured structures and orders, it had the measured easy direction for 15 and the anisotropy constant within a factor of two for 10, but another order can reverse its sign."}, "notes": ["The finest k-mesh has 3,456 points, with 68 empty bands and a smearing of 0.1 eV.", "An element's sites are numbered as they come in the structure.", "The remaining notes are on the crystal's structure and ground state.", "r²SCAN+U can choose the wrong magnetic order, or give one to a crystal that really has none."], "caution": "The crystal's structure or ground state is in some doubt; see the notes after the results.", "values": {"anisotropy_constant_MJ_per_m3": null}, "structure": {"cell": {"a": 5.125, "c": 13.794}, "sites": [["Mg", "3a", 0, 0, 0], ["Mg", "3a", 0, 0, 0.2838], ["Fe", "3a", 0, 0, 0.488], ["Pt", "3a", 0, 0, 0.7968], ["O", "9b", 0.0207, 0.6503, 0.0579], ["O", "9b", 0.0319, 0.3575, 0.5527]], "relaxed_in": "r²SCAN+U (U = 2.5 eV on Fe)", "starting_structure": "a calculated one, made by putting other elements into a structure from the Materials Project or the Crystallography Open Database and relaxing it with the learned potential PET-OMat"}, "ground_state": {"method": "r²SCAN+U", "program": "dft", "energy_above_hull_meV_per_atom": 59, "magnetic_order": "ferromagnetic"}, "notes_on_the_results": {"notes": ["None of the figures below is given as a value, since it is an oxide or a halide that comes out as a metal, which is often false and then spoils the anisotropy.", "Spin–orbit coupling is added to the collinear state by second variation. In r²SCAN the spin moments within atomic spheres are Fe 1.89, O1 −0.04 μB. This calculation leaves out the U, so its moments and gap differ from the ground state's. The net spin moment gives μ₀M = 0.22 T.", "The spins come out lying in the plane at right angles to c. Along c they cost 4.24 meV per magnetic atom more, so K = −6.49 MJ/m³, to within about 7.89 from the k-points and their smearing.", "Orbital moments within atomic spheres, in second variation, with the spins along c and then along a, and positive where parallel to the atom's spin: Fe 0.197 and 0.320; Pt −0.006 and −0.010; O2 0.000 and 0.006 μB.", "The remaining notes are on the crystal's structure and ground state.", "The Fe ions lie on a symmetry axis and, by a rough count from the net moment, may have their d level partly filled. Uniform strains that split it led to no clearly lower state, but no run started from a Jahn–Teller distortion that alternates from ion to ion. So r²SCAN+U could have missed a gap that needs such a distortion, or an order of the orbitals or charges.", "The crystal comes out as a metal with its U, which suits insulators: a U favours moments, and an order of charges or orbitals that would open a gap can be missed."]}, "run_times": {"this_property": ["r²SCAN single point with force-theorem magnetic anisotropy, 2 runs (10 atoms, 432 k-points, spin-polarised): 44 s and 2.2 min (3,456-point k-mesh for the non-self-consistent bands) on 16 vCPUs (AMD EPYC).", "pymatgen, Ewald sums of magnetic dipoles: 1 s on 4 vCPUs (AMD EPYC).", "Together these used 47 vCPU-minutes."]}}